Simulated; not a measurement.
{"formula": "Sr2Ni2Ir", "space_group": "Immm", "property": "relaxed structure and formation energy", "method": {"name": "r²SCAN", "program": "dft", "known_error": "On alloys and other crystals with few anions or none in our tests, it missed measured formation enthalpies by 0.05 eV per atom and volumes by 1.5% on average. Its competing phases and elements may have used any of our builds. Put on one zero, their energies agreed within 0.13 meV per atom in nine of ten, but about one magnetic run in fifty ended in another state."}, "notes": ["A learned potential took the relaxation's first steps, and DFT finished it. No distortion of lower symmetry was looked for, except any that an order of spins or orbitals brings, so the crystal may be unstable against one.", "The values with spin–orbit coupling rest on a further run, with no atom moved and the spins started along c. All the others leave it out.", "The hull is built from a list of measured and predicted phases of these elements, in the same method. Most of those were relaxed by a learned potential and then loosely by DFT, which in a few left the potential's cell as it was.", "In our tests the cohesive energies of 22 transition metals missed by 0.4 eV per atom on average, and a compound carries its elements' errors in proportion.", "The states at the Fermi level are averaged over about 0.1 eV.", "The formation energy is relative to fcc Sr (ferromagnetic in r²SCAN, unlike the real metal; the moments lower that metal by about 8 meV per Sr atom), ferromagnetic fcc Ni and fcc Ir.", "Our list of phases has no other structure of this formula, so none was compared."], "caution": "Some of these results are doubtful; see the notes after them.", "structure": {"cell": {"a": 4.304, "b": 5.171, "c": 9.381}, "sites": [["Sr", "4i", 0, 0, 0.3075], ["Ni", "4g", 0, 0.2313, 0], ["Ir", "2b", 0, 0.5, 0.5]], "relaxed_in": "r²SCAN", "before_relaxation": {"source": "a calculated one from the Alexandria database", "space_group": "Immm", "cell": {"a": 4.356, "b": 5.18, "c": 9.441}, "sites": [["Sr", "4i", 0, 0, 0.3059], ["Ni", "4g", 0, 0.2374, 0], ["Ir", "2b", 0, 0.5, 0.5]]}}, "values": {"formation_energy_eV_per_atom": -0.126, "energy_above_hull_meV_per_atom": 46, "cohesive_energy_eV_per_atom": 4.13, "band_gap_eV": 0.0, "states_at_fermi_level_per_eV_per_atom": 0.57, "unenhanced_sommerfeld_coefficient_mJ_per_K2_per_mol_of_atoms": 1.34, "density_g_per_cm3": 7.71, "volume_Å3_per_atom": 20.88, "magnetic_order": "ferromagnetic", "kind_of_order_is_decided_in_this_method": false, "net_moment_μB_per_formula_unit": 0.19, "formation_energy_with_spin_orbit_eV_per_atom": -0.121, "band_gap_with_spin_orbit_eV": 0.0, "states_at_fermi_level_with_spin_orbit_per_eV_per_atom": 0.58, "dimensions_of_bonding": 3, "is_polar": false, "nearest_neighbours_Å": {"Ni–Ni": 2.39, "Ni–Ir": 2.46, "Sr–Ni": 3.12}, "neighbours": {"Sr": "6 Ni (2 at 3.12 and 4 at 3.13 Å), 4 Ir (2 at 3.15 and 2 at 3.60 Å) and 5 Sr (4 at 3.53 and 1 at 3.61 Å)", "Ni": "2 Ni at 2.39 and 2.78 Å, 2 Ir at 2.46 Å and 6 Sr (2 at 3.12 and 4 at 3.13 Å)", "Ir": "4 Ni at 2.46 Å and 8 Sr (4 at 3.15 and 4 at 3.60 Å) [icosahedron]"}, "lowest_mixture_of_other_formulas": [{"formula": "Sr2NiIr", "space_group": "R3m", "share_of_atoms": 0.8, "formation_energy_eV_per_atom": -0.215, "structure_is_from": "OQMD"}, {"formula": "Ni", "share_of_atoms": 0.2}], "energy_above_that_mixture_meV_per_atom": 46}, "notes_on_the_results": {"notes": ["The relaxed crystal is itself among the listed phases, one from Alexandria.", "The magnetic order is undecided, since the lowest states are too close to rank with confidence. DFT often gives a metal weak moments that the real one lacks, so this one's may not be real."]}, "run_times": {"relaxation_and_ground_state": ["The learned potential PET-OMat, first guess at the structure, which DFT may not use (5 atoms): 12 s on 4 vCPUs (AMD EPYC).", "r²SCAN single point, 12 runs: from 6 s (5 atoms, 96 k-points, spin-polarised) to 54 s (10 atoms, 192 k-points, spin-polarised, light settings) on 4 vCPUs, summing to 4.4 min.", "r²SCAN relaxation, 2 runs (5 atoms, 432 k-points, spin-polarised, 6 steps): 36 to 40 s each on 4 vCPUs (Intel Xeon 6975P-C).", "r²SCAN single point with band energies (5 atoms, 864 k-points, bands at 348 k-points, spin-polarised): 32 s on 4 vCPUs (AMD EPYC 9R45).", "r²SCAN single point with density of states (5 atoms, 243 k-points, 1,944-point k-mesh for the density of states, spin-polarised): 20 s on 4 vCPUs (AMD EPYC 9R45).", "r²SCAN+SOC single point with density of states (5 atoms, 243 k-points, 1,944-point k-mesh for the density of states): 53 s on 4 vCPUs (Intel Xeon 6975P-C).", "Together these used 31 vCPU-minutes."]}}